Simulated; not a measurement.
{"formula": "SrSnO3", "space_group": "Cmcm", "property": "point defect", "of": {"defect": "Li on Sr's site"}, "method": {"name": "DD-RSH-CAM supercell at one k-point, with the atoms held where r²SCAN left them after a search in PBEsol, and corrected for its size", "program": "VASP 6.6.1, with our DFT code for the band gap and the permittivities, and pydefect 0.10.1 for the correction", "known_error": "Four deep acceptors' levels were 0.4 to 1.2 eV deeper than measured."}, "notes": ["Charges from +3 to −1 were calculated, in a supercell of 50 atoms whose images lie 9.5 Å apart. There, at one mean-value k-point, away from Γ, VASP relaxed 14 defect structures with PBEsol, and then, with r²SCAN, the best at each charge that the defect held. A relaxation stops, often at its first step in the second functional, once it is predicted to gain under 4 meV more in the first or 8 meV in the second, and that gain is counted. One that runs out of steps may have up to 50 meV left. The size correction (after Kumagai and Oba) uses a static permittivity of 11.0 to 13.3 by axis.", "VASP then ran DD-RSH-CAM on three of the defect's structures and on the perfect cell, with the atoms held. Those are the states that were stable in r²SCAN or might become so, and the hybrid hasn't tested any other charge. The valence-band top is the perfect cell's highest level, moved by r²SCAN's step from its k-point to the true top, and the gap of 5.5 eV is DD-RSH-CAM's by our DFT code. These values leave out spin–orbit coupling, which hardly changes the ground state's gap. DD-RSH-CAM's share of exact exchange falls from 100% at short range to 25% at long range, which is the inverse of the crystal's electronic permittivity, and is half way between at 0.3 Å.", "This Li has no valence electron left to give once the defect's charge is −1, so at +1 the further holes are on the host's atoms. Only the nearest neighbours are listed, so longer bonds may be left out.", "The remaining notes are on the crystal's structure and ground state.", "The gap in r²SCAN is typically 20 to 30% too narrow, by our tests."], "caution": "Some of these results are doubtful; see the notes after them.", "values": {"host_band_gap_eV": 5.47, "stable_charges": [1, 0, -1], "further_charges_may_be_stable": true, "transition_levels": [{"charges": "+1/0", "above_valence_band_eV": 0.89, "below_conduction_band_eV": 4.57}, {"charges": "0/-1", "above_valence_band_eV": 2.0, "below_conduction_band_eV": 3.47}]}, "structure": {"cell": {"a": 3.187, "b": 10.78, "c": 7.706}, "sites": [["Sr", "4c", 0, 0.2562, 0.25], ["Sn", "4a", 0, 0, 0], ["O", "4c", 0, 0.9337, 0.25], ["O", "8f", 0, 0.3748, 0.5489]], "relaxed_in": "r²SCAN", "starting_structure": "a calculated one from the Alexandria database"}, "ground_state": {"method": "r²SCAN", "program": "our DFT code", "energy_above_hull_meV_per_atom": 68, "magnetic_order": "none"}, "notes_on_the_results": {"notes": ["As the Fermi level rises through the gap, the defect's charge goes from +1 to 0, then −1. (+1/0) lies 0.89 eV above the valence-band top and 4.57 eV below the conduction-band bottom. (0/−1) lies 2.00 eV above the valence-band top and 3.47 eV below the conduction-band bottom.", "Counting from the valence-band top, the study from r²SCAN's energies, in HSE06's gap of 4.1 eV, has (0/−1) at 1.11 eV. That puts (0/−1) 3.02 eV below HSE06's conduction-band bottom. That study's energy at a charge of 0 isn't plain r²SCAN's, whose self-interaction tends to spread a carrier. The trapped hole's energy is taken from its orbital, as calculated in the same structure without that carrier.", "At a charge of −1, it has 4 O at 1.88 to 2.35 Å, where Sr had 8 O at 2.49 to 2.63 Å (of which 4 O are now 3.24 to 3.29 Å away), and lies 0.9 Å off the site. At a charge of 0, with one unpaired electron and 83% of the atoms' spin on one O, it has 3 O at 1.91 to 1.99 Å, where Sr had 8 O at 2.49 to 2.63 Å (of which 5 O are now 2.88 to 3.36 Å away), and lies 0.9 Å off the site. At a charge of +1, it has 6 O at 2.07 to 2.58 Å, where Sr had 8 O at 2.49 to 2.63 Å (of which 2 O are now 2.93 to 2.96 Å away), and 2 O atoms have moved 0.8 Å towards the defect's site, and two O have formed a bond of 1.53 Å.", "At a charge of +1, DD-RSH-CAM leaves a force of 1.1 eV/Å, net of any in the perfect cell, on an atom, so that state might gain up to some tenths of an eV by relaxing. With self-interaction taken out, the study in r²SCAN traps a hole 1.11 eV from the valence-band top, at a charge of 0. Methods can differ by half an eV or more on such a carrier, even on one structure.", "No starting structure put a second hole into the first one's distortion, so a state with two may lie lower than any here, which would deepen its level or add one.", "In the study in r²SCAN, the last hole at a charge of +1 is bound hardly more deeply, if at all, than one that traps itself in the perfect crystal, which gains 0.78 eV with its self-interaction avoided. So it may belong or pass to the host, and that charge may not be stable. In our tests on nine oxides of Zn, Cd or main-group metals, DD-RSH-CAM's gap was always wider than the measured one, by 0.7 eV on average. So this gap may be too wide, and levels may lie nearer one edge or both than is given.", "The remaining notes are on the crystal's structure and ground state.", "The crystal lies 68 meV per atom above another structure of this formula, a measured one (COD 9014162) in space group Pnma."]}, "run_times": {"this_property": ["Our DFT code, r²SCAN DFPT permittivity and Born charges with their ground state (10 atoms, 80 k-points, further k-points of its own for the field's response): 11 s on 16 vCPUs (Intel Xeon).", "Our DFT code, RPA@r²SCAN dielectric matrix at one q-point with its ground state (10 atoms, 5 k-points, 1,188 empty bands, 150 eV screening cutoff): 17 s on 16 vCPUs (Intel Xeon).", "Our DFT code, DD-RSH-CAM single point (10 atoms, 48 k-points): 11 s on 16 vCPUs (AMD EPYC).", "Our DFT code, DD-RSH-CAM's screened stand-in single point with band energies (10 atoms, 48 k-points, bands at 1 k-point): 23 s on 16 vCPUs (Intel Xeon).", "Our DFT code, r²SCAN single point (10 atoms, 80 k-points): 4 s on 4 vCPUs (AMD EPYC).", "Our DFT code, HSE06 single point with band energies (10 atoms, 48 k-points, bands at 1 k-point): 31 s on 16 vCPUs (Intel Xeon).", "Our DFT code, r²SCAN single point with band energies (10 atoms, 144 k-points, bands at 4 k-points): 9 s on 4 vCPUs (Intel Xeon).", "Our DFT code, r²SCAN DFPT Γ-point phonons, permittivity and Born charges with their ground state (10 atoms, 80 k-points, further k-points of its own for the field's response): 31 s on 16 vCPUs (Intel Xeon).", "pydefect, finite-size charge corrections, 25 runs: 1 to 2 s each on 4 vCPUs (AMD EPYC), summing to 46 s.", "Its runs, timed or not, include those on the perfect crystal, and the semilocal search for the defect's structures."]}}